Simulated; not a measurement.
{"formula": "Sr2Ta2O7", "space_group": "Cmcm", "property": "Seebeck coefficient against doping and temperature", "of": {"carriers": "holes"}, "method": {"name": "Boltzmann equation at a constant relaxation time, on r²SCAN's bands with spin–orbit coupling", "program": "The DFT code and BoltzTraP2 26.3.1", "known_error": "In our only tests with gaps over 1 eV in r²SCAN, on three oxides and TiCoSb, whose gaps reach 2.2 eV, it fell short of all 14 measured coefficients, typically by a third. Our checks add no k-points between the lines that a note describes, so a value can occasionally be off by several times what they show, above all where many bands cross near an edge, as in a supercell."}, "notes": ["Each mass is that of one parabolic band with as many holes and the same conductivity or Seebeck coefficient.", "While one sign of carrier conducts, the coefficient depends on how the relaxation time changes with energy, and not on its length. The second set of values has scattering in proportion to the density of states, which in doped crystals missed measurements by more, nearly always falling short, and sometimes had the wrong sign.", "Doping only moves the Fermi level in the static crystal's bands, which is crude at 10²¹ per cm³. Phonon drag and polarons are left out, and whether the crystal can be so doped or so heated isn't calculated.", "The remaining notes are on the crystal's structure and ground state.", "In a wide-gap oxide of Ti, V, Nb, Ta, Mo or W, the gap in r²SCAN is typically 0 to 15% below the measured edge of absorption, by our tests."], "caution": "Some of these results are doubtful; see the notes after them.", "values": {"net_doping_per_cm3": [1e+18, 1e+19, 1e+20, 1e+21], "seebeck_coefficient_microvolt_per_K": {"300 K": [685, 487, 290, 106], "600 K": [766, 568, 370, 181], "900 K": [815, 616, 418, 225]}, "seebeck_coefficient_with_scattering_by_density_of_states_microvolt_per_K": {"300 K": [647, 449, 256, 84], "600 K": [731, 533, 336, 149], "900 K": [779, 581, 383, 191]}, "seebeck_coefficient_by_axis_microvolt_per_K": {"a": {"300 K": [900, 702, 509, 301], "600 K": [919, 721, 520, 302], "900 K": [914, 715, 516, 307]}, "b": {"300 K": [642, 443, 245, 41], "600 K": [705, 506, 308, 118], "900 K": [765, 566, 369, 184]}, "c": {"300 K": [694, 496, 298, 105], "600 K": [755, 556, 358, 162], "900 K": [792, 593, 395, 198]}}, "conductivity_over_relaxation_time_1e18_per_ohm_m_s": {"300 K": [0.011, 0.1, 1.0, 8.7], "600 K": [0.0085, 0.085, 0.84, 7.7], "900 K": [0.0075, 0.075, 0.74, 7.1]}, "conductivity_over_relaxation_time_by_axis_1e18_per_ohm_m_s": {"a": {"300 K": [0.00079, 0.0079, 0.083, 1.6], "600 K": [0.0031, 0.031, 0.32, 4.1], "900 K": [0.0049, 0.049, 0.5, 5.6]}, "b": {"300 K": [0.0086, 0.085, 0.81, 4.6], "600 K": [0.0044, 0.044, 0.43, 3.0], "900 K": [0.003, 0.03, 0.29, 2.4]}, "c": {"300 K": [0.022, 0.22, 2.2, 20], "600 K": [0.018, 0.18, 1.8, 16], "900 K": [0.015, 0.14, 1.4, 13]}}, "fermi_level_below_the_valence_band_top_eV": {"300 K": [-0.15, -0.09, -0.02, 0.06], "600 K": [-0.35, -0.23, -0.11, 0.03], "900 K": [-0.57, -0.39, -0.21, -0.01]}, "conductivity_mass_in_electron_masses": {"300 K": [2.7, 2.7, 2.7, 3.3], "600 K": [3.3, 3.3, 3.4, 3.6], "900 K": [3.8, 3.8, 3.8, 4.0]}, "seebeck_mass_in_electron_masses": {"300 K": [4.4, 4.4, 4.4, 3.9], "600 K": [4.1, 4.1, 4.1, 4.1], "900 K": [4.0, 4.0, 4.0, 4.0]}, "highest_power_factor_over_relaxation_time_1e10_W_per_m_K2_s": {"300 K": 12, "600 K": 25, "900 K": 36}, "doping_at_that_power_factor_per_cm3": {"300 K": 4e+20, "600 K": 1e+21, "900 K": 1e+21}, "seebeck_coefficient_at_that_power_factor_microvolt_per_K": {"300 K": 172, "600 K": 181, "900 K": 225}, "gap_of_these_bands_eV": 3.43}, "structure": {"cell": {"a": 3.958, "b": 27.316, "c": 5.702}, "sites": [["Sr", "4c", 0, 0.2865, 0.25], ["Sr", "4c", 0, 0.5533, 0.25], ["Ta", "4c", 0, 0.1597, 0.25], ["Ta", "4c", 0, 0.945, 0.25], ["O", "4a", 0, 0, 0], ["O", "4c", 0, 0.453, 0.25], ["O", "4c", 0, 0.6493, 0.25], ["O", "8f", 0, 0.0992, 0.0079], ["O", "8f", 0, 0.2063, 0.0119]], "relaxed_in": "r²SCAN", "starting_structure": "a calculated one from the Materials Project"}, "ground_state": {"method": "r²SCAN", "program": "dft", "energy_above_hull_meV_per_atom": 0, "magnetic_order": "none"}, "notes_on_the_results": {"notes": ["The bands have a gap of 3.43 eV, against a gap of 3.48 eV without spin–orbit coupling.", "The sums count the calculated bands' states within 1.2 eV of the band edges, with BoltzTraP2's limit on the Fermi function's argument (fd._FD_XMAX) set to 60. For the second set, our script finds the mean squared velocity at each energy in bins of 0.005 meV, on up to eight randomly shifted k-meshes.", "BoltzTraP2 interpolated the bands from 521 k-points that symmetry leaves distinct, and misses further points near the edges by about 1 meV. The crystal's lattice planes lie up to 13.7 Å apart, so each k-point near a band edge was put on a line of 16 across the zone, at right angles to those planes. As a check, the sums were repeated with lines of half as many, and with a Fourier series that is smoother from one line to the next, each time with other random shifts. That changes the given tables of Seebeck coefficients and conductivities by 2% or less, with a coefficient's size taken as at least 86 μV/K and at most 500.", "The values without an axis are for grains of all orientations side by side. It can conduct under 5% as well along a as it does at best, so the coefficient there is of little use.", "The highest power factor is sought among the dopings of 10¹⁷ to 10²¹ per cm³ that give the coefficient the carriers' own sign, and leave the Fermi level within 0.5 eV of the gap. At 600 and 900 K it is still rising at one of those limits."]}, "run_times": {"this_property": ["r²SCAN+SOC single point with band energies, 5 runs (22 atoms, 40 k-points): from 15 s (bands at 4 k-points) to 4.0 min (bands at 206 k-points) on 16 vCPUs, summing to 9.4 min.", "BoltzTraP2, band interpolation and Boltzmann transport, 3 runs (22 atoms, 18 bands): from 17 s (289 irreducible k-points) to 31 s (521 irreducible k-points) on 4 vCPUs (AMD EPYC), summing to 72 s.", "Together these used 2.6 vCPU-hours."]}}